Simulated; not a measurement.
{"formula": "SrCu2(BO3)2", "space_group": "I-42m", "property": "magnetic ground state among collinear orders", "method": {"name": "r²SCAN+U (U = 3 eV on Cu)", "program": "dft", "known_error": "It can choose the wrong order, or give one to a crystal that really has none, and on three antiferromagnets of divalent Cu in our tests, r²SCAN with a U made the strongest coupling 1.3 to 1.9 times the measured one. Its competing phases and elements may have used one too. Put on one zero, their energies agreed within 0.13 meV per atom in nine of ten, but about one magnetic run in fifty ended in another state."}, "notes": ["The moments are spins alone, and a site's is that within a sphere whose radius is about 0.4 of its atom's shortest bond.", "A label such as O1 counts that element's sites, in the structure's order.", "In our tests on ten oxides and oxychlorides of divalent Cu, the gap in r²SCAN with a U missed measured ones by 0.4 eV on average, and was from 1.0 too narrow to 0.4 too wide."], "caution": "Some of these results are doubtful; see the notes after them.", "values": {"magnetic_order": "antiferromagnetic", "kind_of_order_is_decided_in_this_method": true, "net_moment_μB_per_formula_unit": 0.0, "site_moments_μB": {"Cu": [0.68, -0.68], "O1": [0.08, -0.08], "O2": [0.07, -0.07]}, "list_of_orders": [{"order": "the ground state's order (spins opposed in none of the Cu–Cu pairs at 2.90 Å, all at 3.89 Å and none at 4.81 Å)", "energy_meV_per_magnetic_atom": -10.9}, {"order": "spins opposed in all of the Cu–Cu pairs at 2.90 Å, half at 3.89 Å and half at 4.81 Å", "energy_meV_per_magnetic_atom": -10.8}, {"order": "spins opposed in all of the Cu–Cu pairs at 2.90 Å, half at 3.89 Å and none at 4.81 Å", "energy_meV_per_magnetic_atom": -10.8}, {"order": "spins opposed in all of the Cu–Cu pairs at 2.90 Å, half at 3.89 Å and all at 4.81 Å", "energy_meV_per_magnetic_atom": -10.7}, {"order": "parallel spins", "energy_meV_per_magnetic_atom": 0}]}, "structure": {"cell": {"a": 8.988, "c": 6.691}, "sites": [["Sr", "4c", 0, 0.5, 0], ["Cu", "8i", 0.1141, 0.1141, 0.2088], ["B", "8i", 0.2054, 0.2054, 0.7619], ["O", "8i", 0.1004, 0.1004, 0.805], ["O", "16j", 0.1456, 0.3276, 0.2421]], "relaxed_in": "r²SCAN+U (U = 3 eV on Cu)", "starting_structure": "a calculated one from the Materials Project"}, "measured": ["Measurements find no magnetic order, at low temperatures, by magnetic susceptibility, on a single crystal (with spin-singlet dimers and a spin gap; Kudo et al., arXiv:cond-mat/0409178, 2004)."], "ground_state": {"method": "r²SCAN+U", "program": "dft", "energy_above_hull_meV_per_atom": 23}, "notes_on_the_results": {"notes": ["By their coarse meshes of k-points, the list's energies can be several meV off.", "The crystal's relaxation began in space group I4cm with 22 atoms in the primitive cell, and didn't keep that symmetry.", "Spins are parallel out to 2.90 Å, and opposed in all of the Cu–Cu pairs at 3.47 Å and in all at 4.40 Å. The spins form (101) layers 1.0 to 1.9 Å apart, two up and two down.", "This is the lowest state found from nine collinear starts. The list's distances and energies, per Cu, are from rougher runs with fewer k-points, on the structure to which parallel spins first relaxed. With the two compared states relaxed and with the full k-points, this state lies 10.2 meV per Cu below parallel spins. The list leaves out further states, from −10.6 up.", "Parallel spins gain 10.6 meV per Cu by a distortion that changes the crystal's symmetry, to which an opposed order led, and the comparison allows for that.", "The electrons with a U may settle in several states, and this is the lowest that a search found in this cell."]}}